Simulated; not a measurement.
{"formula": "In2AlCrS6", "space_group": "C2/c", "property": "orbital make-up of the electronic states", "method": {"name": "r²SCAN, with Löwdin's projections of the states", "program": "our DFT code", "known_error": "In our tests on 61 crystals, our DFT code and VASP agreed within 0.05 eV on a centre and 1 point on a share nine times in ten, but another choice of orbitals often changes a share by 10 to 60% of itself, and typically moves a centre by 0.1 eV, or by 0.3 for an early metal's d and 0.7 for a metal's p."}, "notes": ["Our DFT code projects the states on free atoms' orbitals, made orthogonal by Löwdin's method, and our own script averages over energy, so counts and shares are approximate.", "A shell's centre is the mean energy of the middle 80% of its filled states, over all its element's atoms, and its marks are the means around their 10% and 90% points. Its count includes its share of the bonds, so a formally empty shell has one too.", "Energies are from the valence-band top, and states are counted down to −17 eV. A shell may have gaps between its marks, so its centre is a mean and needn't be a level. Weight in a distant band can pull a mark far out, and the centre too.", "The shares of the highest filled and the lowest empty state are means over any states that are degenerate with them. Those within 0.3 eV can differ, since a flatter band nearby can outweigh that state.", "The rest of the states lies in shells that aren't named, such as most elements' outer s, or in no orbital, as between the atoms. Most metals' empty p shells aren't projected on, so their neighbours' counts and shares take in part of that weight.", "These states are calculated without spin–orbit coupling, which would split In 5p.", "The remaining notes are on the crystal's structure and ground state.", "r²SCAN can choose the wrong magnetic order, or give one to a crystal that really has none."], "caution": "The crystal's structure or ground state is in some doubt; see the notes after the results.", "structure": {"cell": {"a": 12.05, "b": 11.002, "c": 6.384, "beta": 99.16}, "sites": [["In", "8f", 0.1826, 0.0991, 0.2923], ["Al", "4e", 0, 0.7507, 0.25], ["Cr", "4e", 0, 0.416, 0.25], ["S", "8f", 0.1041, 0.4158, 0.6128], ["S", "8f", 0.1145, 0.2775, 0.0875], ["S", "8f", 0.1266, 0.1018, 0.6431]], "relaxed_in": "r²SCAN", "starting_structure": "a calculated one from the Alexandria database"}, "values": {"filled_shells": {"In 5s": {"electrons_per_atom": 0.9, "centre_eV": -6.59, "lower_mark_eV": -13.0, "upper_mark_eV": -3.3}, "In 5p": {"electrons_per_atom": 1.5, "centre_eV": null, "lower_mark_eV": null, "upper_mark_eV": -1.8}, "Al 3p": {"electrons_per_atom": 1.7, "centre_eV": null, "lower_mark_eV": null, "upper_mark_eV": -2.2}, "Cr 3d": {"electrons_per_atom": 4.6, "centre_eV": -2.18, "lower_mark_eV": -5.0, "upper_mark_eV": -0.9}, "S 3p": {"electrons_per_atom": 4.7, "centre_eV": -2.71, "lower_mark_eV": -5.4, "upper_mark_eV": -0.8}}, "shares_within_0.3_eV_of_the_valence_band_top_percent": {"S 3p": 90, "Cr 3d": 6, "In 5p": 1, "Al 3p": 1, "the rest": 3}, "shares_within_0.3_eV_of_the_conduction_band_bottom_percent": {"Cr 3d": 51, "S 3p": 25, "In 5s": 6, "In 5p": 5, "Al 3p": 1, "the rest": 13}, "shares_of_the_highest_filled_state_percent": {"S 3p": 96, "Cr 3d": 1, "the rest": 2}, "shares_of_the_lowest_empty_state_percent": {"Cr 3d": 52, "S 3p": 18, "In 5s": 8, "In 5p": 5, "Al 3p": 1, "the rest": 15}}, "ground_state": {"method": "r²SCAN", "program": "our DFT code", "energy_above_hull_meV_per_atom": 62, "magnetic_order": "antiferromagnetic"}, "notes_on_the_results": {"notes": ["Part of In 5p lies far down, among the s bands, which pull its lower mark down to −13.0 eV, and can pull its centre too, which comes out at −5.87 eV, so neither is given as a value.", "Part of Al 3p lies far down, among the s bands, which pull its lower mark down to −13.1 eV, and can pull its centre too, which comes out at −7.20 eV, so neither is given as a value.", "The remaining notes are on the crystal's structure and ground state.", "Without a U, the gap in r²SCAN of a compound with moments on an open d shell can be several times too narrow."]}, "run_times": {"this_property": ["Our DFT code, r²SCAN single point with density of states (40 atoms, 36 k-points, 225-point k-mesh for the density of states, spin-polarised): 4.5 min on 16 vCPUs (AMD EPYC)."]}}